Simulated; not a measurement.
{"formula": "Pr(HCO2)3", "space_group": "R3m", "property": "dielectric response", "method": {"name": "r²SCAN perturbation theory, at 0 K", "program": "our DFT code", "known_error": "In our tests against measurements, in r²SCAN, electronic permittivities of main-group and closed-shell compounds were typically 4% too high (65 crystals), and static ones under 20 were 4% off (85, mostly measured at room temperature); in oxides with 4f in the core, three electronic ones were within 7% and four static ones under 30 were 1 to 22% off, but no tested crystal was molecular or hydrogen-bonded."}, "notes": ["Harmonic stretches of bonds to H lie several per cent above the real ones.", "Any group that turns in the real crystal, and would add to the static permittivity, is held here in one orientation.", "The indices and the reflectance, at normal incidence, hold well below the gap and above the vibrations, and the polarisability is by Clausius and Mossotti's relation. A single permittivity is a mean over directions, and the single index and the reflectance follow from the mean electronic permittivity. The principal indices are listed lowest first, and the birefringence is their spread.", "Tensors have x along a and y in the plane of a and b, and a Born tensor is that of the atom at its site's listed position, with a row for each direction of the field. An element's sites are numbered in the structure's order.", "The listed frequencies are harmonic, at Γ and transverse, with each degenerate set given once. Stability away from Γ wasn't calculated.", "The static permittivity is for a cell that keeps its shape, so it leaves out any part from a piezoelectric strain.", "The remaining notes are on the crystal's structure and ground state.", "Pr is calculated as trivalent, with its 4f electrons held in the core, so their moment and levels are left out. Its PAW file is pslibrary's, regenerated with an added f projector that was set by agreement with VASP.", "Pr's filled 4f level can really lie above the anions' bands, and narrow the gap greatly.", "The gap in r²SCAN is usually too narrow, unless a real 4f level lies inside it."], "values": {"static_permittivity": 6.71, "electronic_permittivity": 2.91, "ionic_permittivity": 3.79, "refractive_index": 1.71, "principal_refractive_indices": [1.697, 1.712, 1.712], "birefringence": 0.015, "reflectance_below_the_gap": 0.068, "electronic_polarisability_Å3_per_formula_unit": 12.5, "static_permittivity_tensor": [[7.26, 0, 0], [0, 7.26, 0], [0, 0, 5.6]], "electronic_permittivity_tensor": [[2.93, 0, 0], [0, 2.93, 0], [0, 0, 2.88]], "born_charges_e": [{"site": "Pr", "mean": 4.16, "tensor": [[4.25, 0, 0], [0, 4.25, 0], [0, 0, 3.98]]}, {"site": "H", "mean": 0.11, "tensor": [[0.06, 0.06, -0.02], [0.06, 0.13, 0.01], [-0.01, 0.01, 0.13]]}, {"site": "C", "mean": 1.58, "tensor": [[2.49, -1.25, 0.78], [-1.25, 1.05, -0.45], [0.51, -0.3, 1.19]]}, {"site": "O1", "mean": -1.48, "tensor": [[-1.97, 0.8, -0.97], [0.8, -1.05, 0.56], [-0.41, 0.23, -1.42]]}, {"site": "O2", "mean": -1.59, "tensor": [[-2.29, 0.91, 0.19], [0.91, -1.25, -0.11], [-0.22, 0.13, -1.23]]}], "infrared_active_frequencies_cm-1": [126, 160, 170, 186, 231, 255, 256, 282, 282, 783, 783, 1102, 1380, 1384, 1428, 1448, 1597, 1599, 3033, 3035], "permittivity_that_each_adds": [0.36, 0.15, 0.69, 0.03, 2.07, 0.0, 0.06, 0.01, 0.07, 0.0, 0.04, 0.0, 0.01, 0.02, 0.01, 0.04, 0.2, 0.02, 0.0, 0.0], "other_optical_frequencies_cm-1": [124, 203, 274, 1091], "highest_polar_longitudinal_frequency_cm-1": 3035}, "structure": {"cell": {"a": 10.645, "c": 4.115}, "sites": [["Pr", "3a", 0, 0, 0], ["H", "9b", 0.1613, 0.8387, 0.4599], ["C", "9b", 0.1803, 0.8197, 0.207], ["O", "9b", 0.1345, 0.8655, 0.9827], ["O", "9b", 0.2483, 0.7517, 0.1633]], "relaxed_in": "r²SCAN", "starting_structure": "a measured one from the Crystallography Open Database"}, "ground_state": {"method": "r²SCAN", "program": "our DFT code", "energy_above_hull_meV_per_atom": 120, "magnetic_order_without_4f_moments": "none"}, "notes_on_the_results": {"notes": ["Of the 3.79 that the ions add to the mean permittivity, 2.07 comes from the vibration at 231 cm⁻¹ (kinetic energy 52% O, 26% Pr and 13% C), 0.69 from that at 170 cm⁻¹ (45% Pr, 38% O and 15% C) and 0.36 from that at 126 cm⁻¹ (64% O, 21% C and 13% Pr). The polar vibrations' mean frequency, weighted by what each adds and taken over inverse squares, is 200 cm⁻¹.", "The lowest optical vibration's kinetic energy is 89% O, and the highest one's 92% H."]}, "run_times": {"this_property": ["Our DFT code, r²SCAN DFPT Γ-point phonons, permittivity and Born charges with their ground state (13 atoms, 112 k-points): 2.4 min on 16 vCPUs (AMD EPYC)."]}}